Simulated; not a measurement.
{"reaction": "Ti(NMe2)3(OAc) → Ti(NMe2)3 + OAc", "what": "Loss of OAc from (acetato)tris(dimethylamido)titanium as a radical, in the gas", "ligands": {"NMe2": "dimethylamido", "OAc": "acetato"}, "about": "Each species is calculated as one uncharged molecule in vacuum, in its lowest form found, whatever its form in a real solid, liquid or vapour. Molecules are chosen to fill series, and some have never been made.", "series": ["Loss of OAc from M(NMe2)3(OAc) as a radical, in the gas", "Loss of X from Ti(NMe2)3X as a radical, in the gas"], "method": {"program": "The DFT code, in Gaussian basis sets, with all electrons and scalar relativity (X2C).", "structures": "Shapes, conformers and spins were searched with the learned potential OrbMol-v2. The lowest few of each spin were then relaxed in PBE0-D3(BJ), which also gave the harmonic vibrations. That used x2c-TZVPPall on C and H, and the energies' basis on other atoms.", "energies": "Single points on those structures, each with a search for lower electronic states, in x2c-TZVPPall (quadruple zeta from K on) with added diffuse functions, and with no counterpoise correction. Open shells are unrestricted, and so is a singlet where that lowers it. Each species has the spin that is lowest in ωB97M-V, which is the main method. ωB97M(2) is a double hybrid. Its second-order term can fail badly for a partly filled d shell, above all in the first row.", "CCSD(T)": "On restricted Hartree–Fock orbitals, in x2c-TZVPPall, plus MP2's change on going to x2c-QZVPPall with added diffuse functions. Hf to Hg instead have cc-pwCVTZ-PP and cc-pwCVQZ-PP, with core potentials. The valence is correlated, with any shells just under it, and the rest is frozen. It isn't extrapolated to a complete basis. Where CCSD(T)'s reference wasn't Hartree–Fock's lowest determinant, both runs of MP2 kept that reference, by maximum overlap. ", "thermal_terms": "An ideal gas at 1 bar, of rigid rotors with PBE0-D3(BJ)'s unscaled harmonic vibrations. The entropy of modes under about 100 cm⁻¹ is damped by Grimme's formula. Only one conformer counts, so entropies and free energies of floppy molecules are rough. All the methods share these terms, and the spin–orbit shift.", "charges_and_bond_orders": "Intrinsic charges and spin populations come from the DFT code's own form of intrinsic atomic orbitals, and bond orders are Wiberg–Mayer indices in similar orbitals.", "spin_orbit_coupling": "Only degenerate radicals' first-order lowering is counted, from their PBE0 orbitals, or for a free atom from the DFT code's built-in PBE atom."}, "check_against_measurements": "This reaction counts as unchecked, as the check had too few cases like it. On 30 measured transition metals' bond enthalpies (nearly all to F, Cl or methyl, and none of them to Zr or Hf), ωB97M-V is off by a mean of 18 kJ/mol (4.8%), and passes the marks that were set beforehand.", "check_of_the_search": "Of 139 random reactions that were searched again, with 2.5 times the effort and other random starts, 0 of 263 species and 2 of 32 saddles came out over 4 kJ/mol lower. The largest fall in a barrier was 41 kJ/mol (13%). The reaction enthalpies moved by a mean of 0.1 kJ/mol (0.04%). That leaves out 1 whose repeat hadn't ended.", "doubts": ["Some of these results are doubtful; see the notes after them."], "products_less_reactants": {"enthalpy_at_298_K_kJ_per_mol": {"ωB97M-V": 475.1, "PBE0-D3(BJ)": 456.9, "r²SCAN-D4": 465.5, "ωB97M(2)": 498.3, "CCSD(T)": 507.0}, "agreement": "The 5 values agree on its sign. They span 50 kJ/mol, or 11% of ωB97M-V's.", "its_parts_kJ_per_mol": {"ωB97M-V electronic energy": 487.3, "spin–orbit shift": 0.0, "PBE0-D3(BJ) zero-point energy": -13.6, "heating to 298 K": 1.4}, "PBE0-D3(BJ)_entropy_at_298_K_J_per_mol_K": 186, "ωB97M-V_Gibbs_energy_at_1_bar_kJ_per_mol": {"298 K": 420, "500 K": 380, "700 K": 342}, "D3(BJ)_dispersion's_part_of_PBE0's_value_kJ_per_mol": 20.0}, "the_broken_bond_in_PBE0-D3(BJ)": {"ligand": "OAc", "binds": "by 2 of its 2 possible donor atoms", "distances_Å": {"Ti–O": [2.117, 2.198]}, "sum_of_those_bonds'_orders": 0.64, "ligand's_intrinsic_charge_e": -0.58, "ligand's_Bader_charge_e": -0.76, "electronic_energy_to_part_the_unrelaxed_fragments_kJ_per_mol": 527, "their_relaxation_afterwards_kJ_per_mol": {"the rest": -48, "the ligand": -9}}, "ceilings_on_the_rate": {"method": "A rough ceiling, as no path was searched: the equilibrium constant, times the rate at which the two products would rejoin if every collision of hard spheres 5 Å across did so, and at most kT/h. A barrier to rejoining, a change of spin or the need to line up makes the real rate lower, perhaps by powers of ten. It's the forward rate alone, in the high-pressure limit, so a small molecule at a reactor's pressure can be far slower, and a surface far faster. The rates aren't checked against measurements, and an error of 10 kJ/mol changes one 8-fold at 300 °C. The methods share their entropies, whose error can be tenfold too, and isn't in the spread.", "200 °C": {"log10_of_the_rate_per_s": {"ωB97M-V": -32.8, "PBE0-D3(BJ)": -30.8, "r²SCAN-D4": -31.7, "ωB97M(2)": -35.4, "CCSD(T)": -36.3}, "spread_across_methods_in_powers_of_ten": 5.5, "in_ωB97M-V": {"set_by": "the products' parting", "ΔH_kJ_per_mol": 473, "log10_of_the_prefactor_of_exp(−ΔH/RT)_per_s": 19.5}}, "300 °C": {"log10_of_the_rate_per_s": {"ωB97M-V": -23.6, "PBE0-D3(BJ)": -22.0, "r²SCAN-D4": -22.8, "ωB97M(2)": -25.8, "CCSD(T)": -26.6}, "spread_across_methods_in_powers_of_ten": 4.6, "in_ωB97M-V": {"set_by": "the products' parting", "ΔH_kJ_per_mol": 472, "log10_of_the_prefactor_of_exp(−ΔH/RT)_per_s": 19.4}}, "400 °C": {"log10_of_the_rate_per_s": {"ωB97M-V": -17.2, "PBE0-D3(BJ)": -15.8, "r²SCAN-D4": -16.5, "ωB97M(2)": -19.0, "CCSD(T)": -19.7}, "spread_across_methods_in_powers_of_ten": 3.9, "in_ωB97M-V": {"set_by": "the products' parting", "ΔH_kJ_per_mol": 471, "log10_of_the_prefactor_of_exp(−ΔH/RT)_per_s": 19.3}}}, "species": [{"species": "Ti(NMe2)3(OAc)", "name": "(acetato)tris(dimethylamido)titanium", "formula": "C8H21N3O2Ti", "spin": "singlet", "starts_relaxed": {"by the learned potential": 32, "by DFT, until clearly higher": 1}, "in_PBE0-D3(BJ)": {"bonds_to_the_centre": [{"ligand": "NMe2", "count": 1, "distances_Å": {"Ti–N": 1.899}, "bond_order": 1.03, "relaxed_force_constant_N_per_m": 296, "ligand's_intrinsic_charge_e": -0.27}, {"ligand": "NMe2", "count": 1, "distances_Å": {"Ti–N": 1.884}, "bond_order": 1.05, "relaxed_force_constant_N_per_m": 297, "ligand's_intrinsic_charge_e": -0.26}, {"ligand": "NMe2", "count": 1, "distances_Å": {"Ti–N": 1.872}, "bond_order": 1.05, "relaxed_force_constant_N_per_m": 315, "ligand's_intrinsic_charge_e": -0.24}, {"ligand": "OAc", "count": 1, "binds": "by 2 of its 2 possible donor atoms", "distances_Å": {"Ti–O": [2.117, 2.198]}, "sum_of_those_bonds'_orders": 0.64, "ligand's_intrinsic_charge_e": -0.58}], "angles_degrees": {"N–Ti–N": [102, 108], "N–Ti–O": [90, 95, 97, 118, 129, 150], "O–Ti–O": [60]}, "centre's_charge_e": {"intrinsic": 1.36, "Bader": 2.15}, "dipole_moment_D": 0.51, "highest_filled_level_eV": -6.02, "orbital_gap_eV": 5.32, "zero_point_energy_kJ_per_mol": 779.5, "entropy_at_298_K_J_per_mol_K": 616, "strongest_harmonic_infrared_bands_[cm⁻¹,km/mol]": [[996, 198], [1524, 379], [1611, 204], [2972, 388], [2978, 294]], "atoms_Å": "Ti 0.000 0.000 0.000; C 1.039 -2.545 1.216; N -0.065 -1.701 0.841; C -1.327 -2.290 1.216; H 1.049 -2.738 2.299; H 1.986 -2.084 0.937; H 0.977 -3.524 0.719; H -1.466 -3.268 0.731; H -2.162 -1.650 0.932; H -1.389 -2.454 2.301; C -0.397 0.598 -2.789; N -0.430 -0.438 -1.781; C -0.760 -1.720 -2.344; H 0.335 0.358 -3.574; H -1.374 0.711 -3.278; H -0.130 1.562 -2.356; H -0.034 -2.012 -3.117; H -0.763 -2.487 -1.573; H -1.749 -1.703 -2.823; C 2.880 0.395 -0.914; N 1.831 0.384 0.063; C 2.222 0.889 1.353; H 3.724 -0.237 -0.604; H 3.274 1.409 -1.073; H 2.510 0.019 -1.868; H 1.376 0.867 2.053; H 2.572 1.929 1.299; H 3.020 0.283 1.805; O -0.616 2.108 -0.088; C -1.488 1.868 0.783; C -2.430 2.923 1.260; O -1.563 0.690 1.250; H -2.097 3.909 0.947; H -2.529 2.871 2.344; H -3.416 2.725 0.833"}}, {"species": "Ti(NMe2)3", "name": "tris(dimethylamido)titanium", "formula": "C6H18N3Ti", "spin": "doublet", "⟨S²⟩_in_ωB97M-V": 0.754, "starts_relaxed": {"by the learned potential": 32, "by DFT, until clearly higher": 1}, "in_PBE0-D3(BJ)": {"bonds_to_the_centre": [{"ligand": "NMe2", "count": 3, "distances_Å": {"Ti–N": 1.912}, "bond_order": 0.94, "relaxed_force_constant_N_per_m": 294, "ligand's_intrinsic_charge_e": -0.37}], "angles_degrees": {"N–Ti–N": [120]}, "centre's_charge_e": {"intrinsic": 1.12, "Bader": 1.73}, "centre's_intrinsic_spin_population": 1.11, "dipole_moment_D": 0.0, "highest_filled_level_eV": -4.65, "orbital_gap_eV": 4.0, "zero_point_energy_kJ_per_mol": 640.9, "entropy_at_298_K_J_per_mol_K": 517, "strongest_harmonic_infrared_bands_[cm⁻¹,km/mol]": [[599, 210], [991, 456], [1292, 172], [2966, 762], [3002, 274]], "atoms_Å": "Ti 0.000 0.000 0.000; C 2.470 1.646 0.042; N 1.031 1.610 0.056; C 0.455 2.928 0.118; H 2.889 0.636 0.031; H 2.859 2.181 -0.837; H 2.869 2.151 0.934; H 0.750 3.463 1.033; H -0.637 2.882 0.096; H 0.770 3.545 -0.736; C -2.789 -0.985 0.243; N -1.807 -0.005 0.630; C -2.342 0.972 1.542; H -2.372 -1.697 -0.473; H -3.659 -0.514 -0.237; H -3.162 -1.555 1.107; H -2.731 0.500 2.455; H -1.574 1.685 1.849; H -3.170 1.542 1.092; C 1.922 -1.640 -1.560; N 0.781 -1.607 -0.683; C 0.298 -2.927 -0.370; H 1.687 -2.147 -2.507; H 2.773 -2.170 -1.108; H 2.254 -0.629 -1.811; H -0.545 -2.882 0.324; H -0.036 -3.466 -1.269; H 1.077 -3.539 0.106"}}, {"species": "OAc", "name": "the neutral radical of the acetato ligand", "formula": "C2H3O2", "smiles": "CC([O])=O", "spin": "doublet", "⟨S²⟩_in_ωB97M-V": 0.757}], "notes_on_the_results": {"doubts": ["ωB97M-V's reaction energy is 32 kJ/mol below CCSD(T)'s 519 (both electronic), so the main value is unsure.", "The DFT code warned of OAc in CCSD(T) (other roots, reference not lowest), so that method's value is less sure."]}, "run_times": ["search over shapes, conformers and spins, with the learned potential OrbMol-v2, 3 runs (7 to 35 atoms): 19 to 570 s each on 4 vCPUs (AMD EPYC).", "PBE0-D3(BJ) relaxations and vibrations, in the DFT code, 2 runs (28 to 35 atoms): 239 to 541 s each on 16 vCPUs (AMD EPYC).", "single points in four functionals, with PBE0's charges and bond orders, in the DFT code, 2 runs (28 to 35 atoms): 211 to 299 s each on 16 vCPUs (AMD EPYC).", "PBE0-D3(BJ) relaxations and vibrations, in the DFT code (7 atoms): 73 s on 4 vCPUs (AMD EPYC).", "single points in four functionals, with PBE0's charges and bond orders, in the DFT code (7 atoms): 21 s on 4 vCPUs (AMD EPYC).", "CCSD(T) in a triple-zeta basis, and MP2 in a quadruple-zeta one, in the DFT code, 2 runs (28 to 35 atoms): 87 to 116 s each on one H200.", "CCSD(T) in a triple-zeta basis, and MP2 in a quadruple-zeta one, in the DFT code, 2 runs (7 atoms): 58 to 77 s each on 8 vCPUs (AMD EPYC, Intel Xeon).", "PBE0-D3(BJ) single points of the two unrelaxed fragments, in the DFT code (28 atoms): 29 s on 8 vCPUs (AMD EPYC)."]}